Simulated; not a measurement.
{"step": "HCOOH* → HCOO* + H*", "covered_by": "PF3*, 3 in the cell, or 2.9 a nm²", "face": "Ir(111)", "about": "Part of a network of reactions for the thermal atomic layer deposition of Ir on itself. The slab was cut from the crystal at rev-vdW-DF2's lattice (a = 3.859 Å), and is 11.1 Å thick, with its lowest 67% of atoms held. In rev-vdW-DF2's tests of this slab with Cl, CO and an adatom, a finer k-mesh than the energies' moved an energy of adsorption by up to 0.02 eV (1.0%), a wider cell (where the site was the same) by 0.05 eV (2.3%), and more held layers by 0.06 eV (2.9%), where the percentages are of those energies' mean size.", "method": "Plane-wave PAW DFT in our DFT code. rev-vdW-DF2 made the structures and vibrations, from starts that learned potentials proposed, and r²SCAN+rVV10, optB88-vdW and RPBE are single points on those structures. optB88-vdW is close kin to rev-vdW-DF2, so their agreement shows little. RPBE has no dispersion, so it binds large fragments too weakly, to the slab and to each other. A star marks what is adsorbed. Energies are electronic, with no zero-point energy unless they say so. PET-MAD ran with D3 dispersion. The slab is Ir96, with its lowest 64 atoms held, in a cell of 1.03 nm² by 27.5 Å, with a dipole correction. Its k-mesh is 2×2 shifted for structures and 3×3 shifted for energies, which are extrapolated from a Gaussian smearing of 0.2 eV. Each energy had a search for lower electronic states. rev-vdW-DF2's also tested for a magnet, and the other methods have spin only where it found one. In a bond or a structure the slab's atoms are marked (s) and the layer's (l), and z is from the slab's highest atom under the layer alone. Atoms count as bonded within 1.22 times the sum of their covalent radii plus 0.1 Å, and hollows of different stacking aren't told apart. Wavenumbers are with the slab held still, so by the reduced mass the stretch of a bond to one of its atoms is too low, by up to about half where that atom is much the lighter. The layer is held still too, so the stretch of a heavy atom's bond to one of its light atoms can be several times too low. The layer's copies are spectators, and whatever the equation names is added to them. Every structure has that same count, which stay whole on the slab but are arranged anew, and its energy is taken against the layer alone, as its own search arranged it, which needn't be the lowest way. What is added can squeeze the spectators into the rest of a small cell, which can cost more than on a wide face at this coverage. Only a metal atom that is added, bare or in a complex, may bond to spectators, and not if one of its ligands is their like. Any other bond to one counts as another species, and so as another step. Whether such a layer would form, or last at a process's temperature, isn't tested here. Each reactant and product is at its lowest found, in a cell of its own with the whole layer.", "the_layer_alone_in_rev-vdW-DF2": {"copies_by_their_bonds": {"P to 1 Ir": 3}}, "search": "The learned potential PET-MAD began 18 scans and 40 guesses with the bonds half made, tried tops in 112 further arrangements of the spectators, and refined the lowest. DFT tried 3 of its lowest paths, and a lower one may exist. Moves between sites, of the spectators too, are taken to be faster than the step.", "known_errors": ["Against 15 barriers of small molecules on Ru, Rh, Ir and NiAl, derived from measurements (three are those of functionals that match molecular beams, one of them RPBE), the mean absolute error was 0.41 eV (46% of the mean size) in rev-vdW-DF2, 0.50 (55%) in r²SCAN+rVV10, 0.35 (39%) in optB88-vdW and 0.16 (18%) in RPBE. On average rev-vdW-DF2 put the 7 from the gas 0.56 eV (77%) too low, the 5 splittings on the surface 0.29 eV (31%) too low and the 3 recombinations 0.28 eV (22%) too high. In rev-vdW-DF2, 29 differences between them of over 0.2 eV (0.87 on average) were 58% off, and 86% had the right sign. So rev-vdW-DF2 missed our pass mark (0.2 eV and 25%, with differences under 50% off and 85% right in sign). RPBE met it. Trends between faces are barely tested. No measured case had a halogen, a precursor or a large ligand, or was on Mo or a silicide.", "That check is of clean faces. Among spectators only two values were checked, water's binding among O on Ru and CO's barrier to burning among O on Rh (with 0.44 of a layer, against the measured 0.5), and the mean absolute error was 0.18 eV (20% of the mean size) in rev-vdW-DF2, 0.33 (37%) in r²SCAN+rVV10, 0.18 (21%) in optB88-vdW and 0.27 (30%) in RPBE. These are too few for a pass.", "A lower arrangement may exist. A fragment that is no step's reactant has seldom had such a start.", "Of 161 random states and tops on covered faces, a search twice as long from another seed found one lower by over 0.1 eV for 29 (18%), by 1.12 eV at most, and only a higher one for 25. It found one for 1 of the 2 that had none.", "In 14 random cases with no spin in the narrower cells, VASP's r²SCAN+rVV10 gave the saddles' heights over their two ends within 0.008 eV of this program's on average (1.0% of their mean size), and 0.04 eV at worst."], "outcome": "The top is a saddle that was converged on DFT's forces, with a negative curvature along its mode. DFT relaxations from its two sides gave the structures before and after it. Those could stop at 0.05 eV/Å, so either may be a shelf and no true minimum.", "top_above_the_reactants_eV": {"covered": {"rev-vdW-DF2": 0.4, "r²SCAN+rVV10": 0.4, "optB88-vdW": 0.4, "RPBE": 0.48, "range": "0.08 eV, 19% of their mean size (0.00 eV without RPBE)"}, "clean": {"rev-vdW-DF2": 0.39, "r²SCAN+rVV10": 0.41, "optB88-vdW": 0.37, "RPBE": 0.43}}, "top_above_the_free_molecule_eV": {"covered": {"rev-vdW-DF2": -0.36, "r²SCAN+rVV10": -0.56, "optB88-vdW": -0.42, "RPBE": 0.5, "range": "1.06 eV, 230% of their mean size (0.20 eV without RPBE)", "signs": "differ, but only by RPBE's"}, "clean": {"rev-vdW-DF2": -0.35, "r²SCAN+rVV10": -0.55, "optB88-vdW": -0.38, "RPBE": 0.37}}, "top_above_the_products_eV": {"covered": {"rev-vdW-DF2": 0.95, "r²SCAN+rVV10": 1.12, "optB88-vdW": 0.97, "RPBE": 0.8, "range": "0.32 eV, 33% of their mean size (0.17 eV without RPBE)"}, "clean": {"rev-vdW-DF2": 1.01, "r²SCAN+rVV10": 1.2, "optB88-vdW": 1.0, "RPBE": 0.85}}, "reaction_energy_eV": {"covered": {"rev-vdW-DF2": -0.55, "r²SCAN+rVV10": -0.72, "optB88-vdW": -0.57, "RPBE": -0.32, "range": "0.40 eV, 74% of their mean size (0.17 eV without RPBE)", "signs": "agree"}, "clean": {"rev-vdW-DF2": -0.62, "r²SCAN+rVV10": -0.78, "optB88-vdW": -0.63, "RPBE": -0.43}}, "rise_of_the_top_from_the_clean_face_eV": {"rev-vdW-DF2": -0.01, "r²SCAN+rVV10": -0.02, "optB88-vdW": -0.04, "RPBE": 0.13, "range": "0.17 eV, of values near zero (0.03 eV without RPBE)", "signs": "differ, but only by RPBE's"}, "rates": {"about": "By transition-state theory, at kT/h over the highest in free energy of the top and the two sides, with no tunnelling, diffusion or count of equivalent paths. Where two fragments meet, a constant is per site, and is to be multiplied by both coverages. The adsorbate's atoms vibrate harmonically on a rigid slab, with imaginary modes and those under 50 cm⁻¹ raised to that, which understates the entropy of what is loosely bound. They leave out the layer's own vibrations and the entropy of its arrangements.", "°C": [200, 300, 400], "forward": {"rev-vdW-DF2_zero_point_change_to_the_top_eV": -0.16, "rev-vdW-DF2_prefactor_over_the_top_at_300_°C_per_s": "3.7e+12", "log10_rate_constant_per_s": {"rev-vdW-DF2": [10.0, 10.5, 10.8], "r²SCAN+rVV10": [10.0, 10.5, 10.9], "optB88-vdW": [10.0, 10.5, 10.9], "RPBE": [9.2, 9.8, 10.3], "range": [0.8, 0.7, 0.6], "range_without_RPBE": [0.0, 0.0, 0.1]}}, "backward": {"rev-vdW-DF2_zero_point_change_to_the_top_eV": -0.08, "rev-vdW-DF2_prefactor_over_the_top_at_300_°C_per_s": "1.9e+13", "log10_rate_constant_per_s": {"rev-vdW-DF2": [4.0, 5.6, 6.8], "r²SCAN+rVV10": [2.2, 4.1, 5.5], "optB88-vdW": [3.8, 5.5, 6.7], "RPBE": [5.6, 7.0, 8.0], "range": [3.4, 2.9, 2.5], "range_without_RPBE": [1.8, 1.5, 1.3]}}, "from_the_gas": {"about": "Of an ideal gas that is trapped at every collision, and then either leaves or takes this step, on 15 sites a nm². It assumes a free way to where the path begins, which may be a ready hole in the layer, so the real chance may be orders of magnitude lower.", "collisions_per_site_and_s_at_10_Pa": [12000.0, 11000.0, 10000.0], "log10_chance_per_collision_if_the_way_in_is_free": {"rev-vdW-DF2": [-0.1, -0.3, -0.6], "r²SCAN+rVV10": [0.0, 0.0, 0.0], "optB88-vdW": [0.0, -0.1, -0.3], "RPBE": [-8.3, -7.5, -6.9], "range": [8.3, 7.5, 6.9], "range_without_RPBE": [0.1, 0.3, 0.6]}}}, "in_rev-vdW-DF2": {"apart": {"HCOOH*": "O to 1 Ir", "H*": "H to 1 Ir", "HCOO*": "O to 1 Ir (×2)"}, "along_the_path": {"before": {"eV_against_the_top_on_the_structures_mesh": -0.4, "parting_O4–H5_Å": 1.02, "bonded": "O to 1 Ir"}, "top": {"eV_against_the_top_on_the_structures_mesh": 0.0, "parting_O4–H5_Å": 1.53, "bonded": "O to 1 Ir; H to 1 Ir"}, "after": {"eV_against_the_top_on_the_structures_mesh": -0.91, "parting_O4–H5_Å": 2.72, "bonded": "O to 1 Ir (×2); H to 1 Ir"}}, "at_the_top": {"bonds_to_the_slab_Å": {"O1–Ir(s)": [2.09], "H5–Ir(s)": [1.69]}, "own_bonds_Å": {"O1–C2": 1.28, "C2–H3": 1.11, "C2–O4": 1.25}, "bader_charge_e": -0.31, "bader_charges_e": {"O1": -1.06, "C2": 1.58, "H3": 0.08, "O4": -1.08, "H5": 0.18}, "work_function_eV": {"the_layer_alone": 5.55, "with_it": 5.39}, "wavenumbers_cm-1": "316i 69 107 121 291 300 365 644 783 966 1087 1271 1318 1596 2911", "to_the_nearest_spectators_Å": ["O4–F(l) 3.20", "C2–F(l) 3.24", "O1–F(l) 3.33"], "structure_Å": "O1 0.00 0.00 1.93; C2 -0.86 0.38 2.81; H3 -0.58 0.08 3.84; O4 -1.91 1.03 2.64; H5 -1.81 1.82 1.33; Ir(s) -0.16 0.16 -0.15; Ir(s) -1.57 2.53 -0.19; F(l) -5.08 1.45 2.91; F(l) -0.01 3.50 2.91; F(l) -0.46 -3.16 2.89"}}, "doubts": ["The barrier to getting through the layer from the gas has no estimate here, and may be what limits this step."], "run_times": ["a search for a fragment's layers with the learned potential PET-MAD (128 atoms): 2,328 s on 16 vCPUs (AMD EPYC).", "anneals by molecular dynamics, and relaxations with a learned potential, and not DFT (108 atoms): 124 s on one shared H100.", "relaxations with a learned potential, and not DFT (108 atoms): 2 s on one shared H100.", "rev-vdW-DF2 relaxation of a slab in our DFT code, 5 runs (108 atoms): 72 to 129 s each on 16 vCPUs (AMD EPYC).", "rev-vdW-DF2 single point on a slab in our DFT code, with a search for lower electronic states, 3 runs (108 to 113 atoms): 36 to 833 s each on 16 vCPUs (AMD EPYC, Intel Xeon).", "a search for a fragment's poses with the learned potential PET-MAD (101 atoms): 772 s on 16 vCPUs (AMD EPYC).", "a search for a step's saddles with the learned potential PET-MAD, 2 runs (101 to 113 atoms): 1,912 to 2,042 s each on 16 vCPUs (AMD EPYC).", "a search for a fragment's poses among spectators with the learned potential PET-MAD (113 atoms): 489 s on 16 vCPUs (AMD EPYC).", "rev-vdW-DF2 search for a saddle and its ends in our DFT code, with the learned potential PET-MAD choosing the steps (113 atoms): 1,429 s on 16 vCPUs (AMD EPYC).", "r²SCAN+rVV10 single point on a slab in our DFT code, with a search for lower electronic states, 2 runs (108 to 113 atoms): 253 to 898 s each on 16 vCPUs (AMD EPYC, Intel Xeon).", "optB88-vdW single point on a slab in our DFT code, with a search for lower electronic states, 2 runs (108 to 113 atoms): 64 to 290 s each on 16 vCPUs (AMD EPYC, Intel Xeon).", "RPBE single point on a slab in our DFT code, with a search for lower electronic states, 2 runs (108 to 113 atoms): 71 to 98 s each on 16 vCPUs (AMD EPYC, Intel Xeon).", "rev-vdW-DF2 force constants of an adsorbate by finite differences in our DFT code (113 atoms): 730 s on 16 vCPUs (AMD EPYC)."]}